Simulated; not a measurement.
{"formula": "PtBi4", "space_group": "C2/c", "property": "plasma frequency and Fermi velocity", "method": {"name": "r²SCAN+rVV10", "program": "The DFT code and BoltzTraP2 26.3.1", "known_error": "In our tests on 28 metals, its plasma frequencies missed the measured ones by 13% in the median and were mostly too high, most of all in the magnets Fe and FeSn, at 1.7 and 2.6 times the measured."}, "notes": ["BoltzTraP2 interpolated the bands from 4106 irreducible k-points. The sums over the Fermi surface are at 300 K, without spin–orbit coupling. The plasma frequency is Drude's, unscreened. All electrons are taken to have one mean free path λ, which isn't calculated. Correlations that make electrons heavier are left out."], "structure": {"cell": {"a": 6.549, "b": 12.928, "c": 7.348, "beta": 100.52}, "sites": [["Pt", "4e", 0, 0.0737, 0.25], ["Bi", "8f", 0.237, 0.4518, 0.4072], ["Bi", "8f", 0.2356, 0.2655, 0.7932]], "relaxed_in": "r²SCAN+rVV10", "starting_structure": "a calculated one from the Alexandria database"}, "values": {"plasma_frequency_eV": 3.23, "rms_fermi_velocity_1e5_m_per_s": 5.9, "resistivity_times_mean_free_path_1e-16_ohm_m2": 29.6, "lowest_plasma_frequency_eV": 2.89, "highest_plasma_frequency_eV": 3.8, "resistivity_times_mean_free_path_along_best_axis_1e-16_ohm_m2": 22.6, "resistivity_times_mean_free_path_along_worst_axis_1e-16_ohm_m2": 36.3}, "ground_state": {"method": "r²SCAN+rVV10", "program": "dft", "energy_above_hull_meV_per_atom": 81, "magnetic_order": "none"}, "notes_on_the_results": {"notes": ["The plasma frequency is 3.80 eV along [101], 2.93 at 8° from [10−1] and 2.89 along b, with a root mean square of 3.23. On their own k-mesh, these sums have 0.35 states per eV and atom at the Fermi level.", "The resistivity times λ is 22.6 × 10⁻¹⁶ Ω m² along [101], 33.9 at 6° from [10−1] and 36.3 along b, with a harmonic mean of 29.6."]}, "run_times": {"this_property": ["r²SCAN+rVV10 single point with band energies, 11 runs (10 atoms, 160 k-points): from 14 s (bands at 88 k-points) to 63 s (bands at 1,369 k-points) on 16 vCPUs (AMD EPYC), summing to 6.7 min.", "BoltzTraP2, band interpolation and Boltzmann transport, 4 runs (10 atoms): from 3 s (4 bands, 88 irreducible k-points) to 12 s (5 bands, 1,425 irreducible k-points) on 4 vCPUs (AMD EPYC), summing to 26 s.", "BoltzTraP2, band interpolation and Boltzmann transport (10 atoms, 5 bands, 4,106 irreducible k-points): 33 s on 32 vCPUs (Intel Xeon).", "Together these used 2.1 vCPU-hours."]}}